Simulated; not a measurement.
{"series": "Ta in the voids of amorphous compounds that are half Ta", "what_changes": "the other half", "about": "These values are gathered from the members' own records, and the series may have further members that aren't given here. A pair of members is compared in the methods that have both. The methods disagree on it if two put it in opposite orders, each by more than any stated margin, and it's otherwise too close to tell if one is within that margin. Signs are counted likewise. A percentage is null where the mean size is within the margin. Agreement between methods doesn't show that they're right.", "quantities": [{"quantity": "the mean solution energy of an extra atom that was put into a void, against its element, in eV", "methods_and_checks": ["Plane-wave PAW DFT, on paths that a learned potential proposed, in cells of 100 to 120 atoms that learned potentials quenched. The other methods are single points on them, and PBEsol's and RPBE's are scaled to their own volumes. This missed its check. It rests on three loose measurements of Cu's activation energy, with a mark of 25% on average. The last probably includes the energy of solution, and our mean top over the element is 58% under it. We found no value that we could use for amorphous Ta–N, Ta–Si–N, Ti–Si–N, W–N or a carbide. In 32 scored cases in metallic glasses the same barrier was on average 53% off, and too low in all. So these single hops' barriers and rates shouldn't be taken for those of long-range diffusion. No solution energy was checked. Sites differ, so in nitrides and carbides a case's mean solution energy has a standard error of about 0.24 eV (34% of its typical size), and its mean barrier one of 0.23 eV (18%). In other hosts those are 0.16 eV (26%) and 0.18 eV (16%)."], "members": [{"member": "amorphous TaC", "note": "In 1 of 6 places it took a host atom's site. Its record has doubts on 2 of 6 places.", "PBEsol": -1.38, "RPBE": -0.81}, {"member": "amorphous Ta₅₀C₂₅N₂₅", "note": "Its record has doubts on 3 of 6 places.", "r²SCAN": -0.23, "PBEsol": -0.66, "RPBE": -0.19}, {"member": "amorphous TaN", "note": "Its record has doubts on 1 of 6 places.", "r²SCAN": 0.27, "PBEsol": -0.21, "RPBE": 0.49}, {"member": "amorphous Ta₅₀N₃₂O₁₈", "note": "Its record has doubts on 1 of 6 places.", "PBEsol": -0.34, "RPBE": 0.37}]}, {"quantity": "the mean barrier of the lowest single hop that was found from where it came to rest, in eV", "methods_and_checks": ["Plane-wave PAW DFT, on paths that a learned potential proposed, in cells of 100 to 120 atoms that learned potentials quenched. The other methods are single points on them, and PBEsol's and RPBE's are scaled to their own volumes. This missed its check. It rests on three loose measurements of Cu's activation energy, with a mark of 25% on average. The last probably includes the energy of solution, and our mean top over the element is 58% under it. We found no value that we could use for amorphous Ta–N, Ta–Si–N, Ti–Si–N, W–N or a carbide. In 32 scored cases in metallic glasses the same barrier was on average 53% off, and too low in all. So these single hops' barriers and rates shouldn't be taken for those of long-range diffusion. No solution energy was checked. Sites differ, so in nitrides and carbides a case's mean solution energy has a standard error of about 0.24 eV (34% of its typical size), and its mean barrier one of 0.23 eV (18%). In other hosts those are 0.16 eV (26%) and 0.18 eV (16%)."], "members": [{"member": "amorphous TaC", "note": "In 1 of 6 places it took a host atom's site. Its record has doubts on 2 of 6 places.", "PBEsol": 1.79, "RPBE": 1.62}, {"member": "amorphous Ta₅₀C₂₅N₂₅", "note": "Its record has doubts on 3 of 6 places.", "r²SCAN": 2.64, "PBEsol": 2.55, "RPBE": 2.5}, {"member": "amorphous TaN", "note": "Its record has doubts on 1 of 6 places.", "r²SCAN": 1.6, "PBEsol": 1.6, "RPBE": 1.43}, {"member": "amorphous Ta₅₀N₃₂O₁₈", "note": "Its record has doubts on 1 of 6 places.", "r²SCAN": 1.32, "PBEsol": 1.23, "RPBE": 1.22}]}, {"quantity": "the mean energy at that hop's top, against the guest's element, in eV", "methods_and_checks": ["Plane-wave PAW DFT, on paths that a learned potential proposed, in cells of 100 to 120 atoms that learned potentials quenched. The other methods are single points on them, and PBEsol's and RPBE's are scaled to their own volumes. This missed its check. It rests on three loose measurements of Cu's activation energy, with a mark of 25% on average. The last probably includes the energy of solution, and our mean top over the element is 58% under it. We found no value that we could use for amorphous Ta–N, Ta–Si–N, Ti–Si–N, W–N or a carbide. In 32 scored cases in metallic glasses the same barrier was on average 53% off, and too low in all. So these single hops' barriers and rates shouldn't be taken for those of long-range diffusion. No solution energy was checked. Sites differ, so in nitrides and carbides a case's mean solution energy has a standard error of about 0.24 eV (34% of its typical size), and its mean barrier one of 0.23 eV (18%). In other hosts those are 0.16 eV (26%) and 0.18 eV (16%)."]}]}